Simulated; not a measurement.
{"formula": "SrSn2Cl6·5H2O", "space_group": "C2/c", "property": "point defect", "of": {"defect": "Sr on Sn's site"}, "method": {"name": "r²SCAN+rVV10 supercell at one k-point, searched from several starting structures in PBEsol, corrected for its size, and set against HSE06's band edges", "program": "VASP 6.6.1, with our DFT code for the band edges and the permittivity, and pydefect 0.10.1 for the correction"}, "notes": ["Charges from +2 to −2 were calculated, in a supercell of 96 atoms whose images lie 10.6 Å apart. There, at one mean-value k-point, away from Γ, VASP relaxed 19 defect structures with PBEsol, and then, with r²SCAN+rVV10, the best at each charge that the defect held. A relaxation stops, often at its first step in the second functional, once it is predicted to gain under 4 meV more in the first or 8 meV in the second, and that gain is counted. One that runs out of steps may have up to 50 meV left. The size correction (after Kumagai and Oba) uses a static permittivity of 9.8 to 15.2 by axis.", "An electron that might trap itself beside it wasn't sought. This Sr has its usual valence at a charge of 0, so at −2 the last electrons may be trapped on the host's atoms beside it. This Sr has no valence electron left to give once the defect's charge is 0, so at +2 the further holes are on the host's atoms. Only the nearest neighbours are listed, so longer bonds may be left out.", "The remaining notes are on the crystal's structure and ground state.", "The gap in r²SCAN+rVV10 is typically 20 to 30% too narrow, by our tests."], "caution": "Some of these results are doubtful; see the notes after them.", "values": {"stable_charges": null, "transition_levels": null, "formation_energy_with_fermi_level_at_valence_band_top_eV": null, "formation_energy_with_fermi_level_in_mid_gap_eV": null}, "structure": {"cell": {"a": 14.737, "b": 11.898, "c": 8.95, "beta": 115.77}, "sites": [["Sr", "4e", 0, 0.0076, 0.25], ["Sn", "8f", 0.1331, 0.3954, 0.9806], ["O", "4e", 0, 0.218, 0.25], ["O", "8f", 0.0757, 0.0911, 0.5627], ["O", "8f", 0.1822, 0.0737, 0.3152], ["H", "8f", 0.0573, 0.2673, 0.2741], ["H", "8f", 0.0567, 0.1702, 0.5439], ["H", "8f", 0.1489, 0.0936, 0.6241], ["H", "8f", 0.1861, 0.117, 0.2259], ["H", "8f", 0.2226, 0.1152, 0.4157], ["Cl", "8f", 0.0576, 0.3668, 0.5935], ["Cl", "8f", 0.1416, 0.1739, 0.9634], ["Cl", "8f", 0.1909, 0.3592, 0.3004]], "relaxed_in": "r²SCAN+rVV10", "starting_structure": "a calculated one from the Materials Project"}, "ground_state": {"method": "r²SCAN+rVV10", "program": "our DFT code", "energy_above_hull_meV_per_atom": 2, "magnetic_order": "none"}, "notes_on_the_results": {"notes": ["The band edges are HSE06's, by our DFT code, 4.8 eV apart. Aligned by the mean electrostatic potential, HSE06's valence-band top lies 0.34 eV below r²SCAN+rVV10's, and its conduction-band bottom 0.26 eV above r²SCAN+rVV10's, whose gap is 4.22 eV with the supercell's settings. These values leave out spin–orbit coupling, which narrows the ground state's gap by 0.09 eV. Unless it is said below, a deep level stays put while those edges move, so its depth changes by that edge's shift.", "The defect's levels aren't settled, since at a charge of −2 the whole cell rearranged. Started from the same rearrangement, the perfect supercell gains nothing that matters in PBEsol, so the rearrangement is the defect's own, and reaches too far for this cell.", "The study goes on without counting those runs of the defect, so none of the numbers below is settled. As the Fermi level rises through the gap, the defect's charge goes from +2 to +1, then 0, then −2. (+2/+1) isn't settled: it comes out 1.00 eV above the valence-band top and 3.82 eV below the conduction-band bottom, but would move towards the trapped hole's level by as much as that one is too deep. The crossing (+2/0) doesn't depend on that, and lies 1.12 eV above the valence-band top. (+1/0) lies 1.23 eV above the valence-band top and 3.59 eV below the conduction-band bottom: its hole traps itself on a single Sn (one with 4 Cl neighbours). That comes from the closed shell's own orbital, counted from the band edge, which avoids the self-interaction that spreads such a carrier. This level moves with that edge, so HSE06's shift is no part of its depth. In our tests a carrier that spreads this far over its neighbours came out 0.2 to 0.3 eV too deep in a cell of the usual size. This study doesn't try the perfect crystal, which may trap a hole as deeply by itself. (0/−2) lies 3.62 eV above the valence-band top and 1.20 eV below the conduction-band bottom. It takes more than one electron at once (negative U), and there the charge −1 lies 0.29 eV higher.", "At a charge of 0, it has 1 O at 2.80 Å, 7 Cl at 2.89 to 3.09 Å and 2 H at 3.03 to 3.41 Å, where Sn had 4 Cl at 2.61 to 3.16 Å, and lies 0.4 Å off the site. At a charge of +2, it has 1 O at 2.75 Å, 7 Cl at 2.89 to 3.28 Å and 2 H at 2.91 to 3.34 Å, where Sn had 4 Cl at 2.61 to 3.16 Å, and lies 0.5 Å off the site, and one Cl atom has moved 1.2 Å off its site. At a charge of −2, it has 1 O at 2.80 Å, 1 H at 2.88 Å and 7 Cl at 2.88 to 3.15 Å, where Sn had 5 Cl at 2.61 to 3.24 Å, and lies 0.4 Å off the site, and 2 Cl atoms have moved 0.6 to 0.9 Å off their sites. At a charge of +1 the defect has the trapped hole. 45% of its orbital is on one Sn, with 46% in all on four Cl nearby. The Sn's 4 bonds to Cl, of 2.63 to 2.86 Å, shorten by between 0.09 and 0.28 Å. The Sn moves 0.26 Å relative to those neighbours.", "Formation energy, not settled: 0.19 eV with the Fermi level in mid-gap (−2.04 eV at the valence-band top and −2.21 eV at the conduction-band bottom), with chemical potentials, counted from the elements at 0 K, of −6.07 eV for Sr and −0.83 eV for Sn, in equilibrium with solid SnCl₂ from the Materials Project, solid SnCl₂·2H₂O from the Materials Project, solid SrCl₂·2H₂O from the Materials Project, solid SnO₂ from the Materials Project and solid SnCl₄·5H₂O from the Materials Project. By these energies the crystal can't form from Cl₂, H₂ and O₂ at 1000 K and 1 bar (−1.20 eV for Cl, −0.71 eV for H and −1.10 eV for O), so, of the growths that its competing phases allow, the one that needs the least of those gases is taken, whether or not it is the best. Where the energy is below zero, the defect would form until it had moved the Fermi level. These energies put the crystal 2 meV per atom above its competing phases of other formulas, which is within the functional's error, so it is taken as level with them, which narrows the chemical potentials' range or fixes them.", "At a charge of −2 the defect can capture a hole from the valence-band top, which frees 3.33 eV. Its luminescence isn't settled, since its levels aren't, so these numbers are only for information. The atoms then move, by 19.9 amu^½ Å in mass-weighted distance, and give 0.70 eV to phonons, so the emission peaks at 2.63 eV. Of that relaxation, 0.33 eV is the correction for the cell's size, mostly for the ions' polarisation beyond it. The motion and its forces are only those within the cell. By the forces that set off that motion, the phonons' mean energy is 54 meV, and so the Huang–Rhys factor is 13. That makes the band 0.46 eV wide at half its height in the cold, and 0.52 eV at 300 K. The two states' parabolas cross 2.5 eV up, which is the classical barrier to capture without light. Any error in HSE06's gap passes into these energies. This capture is at the level (−1/−2), 3.33 eV above the valence-band top and 1.49 eV below the conduction-band bottom. That isn't among the levels above, since the state at a charge of −1 misses being stable by 0.29 eV where it comes nearest. In that state, with one unpaired electron and 56% of the atoms' spin on one Sn, it has 1 O at 2.80 Å, 7 Cl at 2.85 to 3.09 Å and 2 H at 3.05 to 3.38 Å, where Sn had 4 Cl at 2.61 to 3.16 Å and 1 H at 3.24 Å, and lies 0.5 Å off the site, and one Sn atom has moved 1.0 Å towards the defect's site.", "At a charge of −2 at least one starting structure didn't settle, or rearranged the whole cell, and is left out.", "These further numbers aren't settled. Another state at a charge of −2 isn't counted, since the whole cell rearranged. If it is counted, then by r²SCAN+rVV10's own states, at +2, +1, 0, −1 and −2, without the trapped one, (0/−2) lies 1.36 eV below the conduction-band bottom."], "on_the_method": {"known_error": "This sort of defect wasn't checked systematically, but donors' levels deeper than 0.1 eV were 0.4 eV from measured ones on average, and anion vacancies' 0.6 eV; formation energies were 0.5 eV off for Schottky and Frenkel pairs, nearly all in halides, and a like calculation of neutral oxygen vacancies was 0.8 eV off."}}, "run_times": {"this_property": ["Our DFT code, r²SCAN single point, 2 runs (48 atoms): 11 s (18 k-points) and 36 s (75 k-points) on 16 vCPUs.", "Our DFT code, r²SCAN single point with band energies, 3 runs (48 atoms, 18 k-points): from 26 s (bands at 45 k-points) to 37 s (bands at 75 k-points) on 16 vCPUs (AMD EPYC), summing to 93 s.", "Our DFT code, HSE06 single point with band energies (48 atoms, 12 k-points, bands at 4 k-points): 3.1 min on 32 vCPUs (AMD EPYC).", "Our DFT code, r²SCAN single point with band energies (48 atoms, 36 k-points, bands at 4 k-points): 13 s on 16 vCPUs (AMD EPYC).", "Our DFT code, r²SCAN DFPT Γ-point phonons, permittivity and Born charges with their ground state (48 atoms, 18 k-points, further k-points of its own for the field's response): 2.3 min on 16 vCPUs (AMD EPYC).", "pydefect, finite-size charge corrections, 32 runs: 2 to 7 s each on 4 vCPUs, summing to 85 s.", "Its runs, timed or not, include those on the perfect crystal, and any on an element, but not those behind its hull of competing phases."]}}